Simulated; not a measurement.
{"formula": "BaCuScSeS2", "space_group": "Cmcm", "property": "relaxed structure and formation energy", "method": {"name": "r²SCAN", "program": "dft", "known_error": "On compounds other than oxides and halides in our tests, it missed measured formation enthalpies by 0.06 eV per atom and volumes by 1.6% on average. Its competing phases and elements may have used any of our builds. Put on one zero, their energies agreed within 0.13 meV per atom in nine of ten, but about one magnetic run in fifty ended in another state."}, "notes": ["A learned potential took the relaxation's first steps, and DFT finished it. No distortion of lower symmetry was looked for, except any that an order of spins or orbitals brings, so the crystal may be unstable against one.", "The hull is built from a list of measured and predicted phases of these elements, in the same method. Most of those were relaxed by a learned potential and then loosely by DFT, which in a few left the potential's cell as it was.", "In our tests the cohesive energies of 22 transition metals missed by 0.4 eV per atom on average, and a compound carries its elements' errors in proportion.", "Our list of phases has no other structure of this formula, so none was compared.", "r²SCAN puts Cu's and Ag's filled d levels too high, so such a compound's gap is typically 0.6 to 1.1 eV too narrow, and can close."], "values": {"formation_energy_eV_per_atom": -1.813, "energy_above_hull_meV_per_atom": 27, "cohesive_energy_eV_per_atom": 4.88, "band_gap_eV": 0.97, "gap_is_direct": false, "least_direct_gap_eV": 1.11, "density_g_per_cm3": 4.76, "volume_Å3_per_atom": 22.62, "magnetic_order": "none", "dimensions_of_bonding": 3, "is_polar": false, "nearest_neighbours_Å": {"Cu–S": 2.29, "Cu–Se": 2.44, "Sc–S": 2.66, "Ba–Se": 3.21}, "neighbours": {"Ba": "2 Se at 3.21 Å, 6 S (4 at 3.23 and 2 at 3.58 Å) and 2 Cu at 3.49 Å", "Cu": "2 S at 2.29 Å, 2 Se at 2.44 Å and 4 Sc at 3.23 Å [CuS₂Se₂ tetrahedron, angles 108 to 116°]", "Sc": "4 S at 2.66 Å, 2 Se at 2.69 Å and 4 Cu at 3.23 Å [ScS₄Se₂ octahedron, angles 84 to 96°]", "Se": "2 Cu at 2.44 Å (108° apart), 2 Sc at 2.69 Å and 2 Ba at 3.21 Å", "S": "1 Cu at 2.29 Å, 2 Sc at 2.66 Å and 3 Ba (2 at 3.23 and 1 at 3.58 Å)"}, "shortest_distances_of_other_pairs_Å": {"Ba–Ba": 3.95, "Cu–Cu": 3.95, "Sc–Sc": 3.95}, "lowest_mixture_of_other_formulas": [{"formula": "BaCuScS3", "space_group": "Cmcm", "share_of_atoms": 0.667, "formation_energy_eV_per_atom": -1.893, "structure_is_from": "the Materials Project"}, {"formula": "BaCuScSe3", "space_group": "Cmcm", "share_of_atoms": 0.333, "formation_energy_eV_per_atom": -1.735, "structure_is_from": "OQMD"}], "energy_above_that_mixture_meV_per_atom": 27}, "structure": {"cell": {"a": 3.945, "b": 13.688, "c": 10.054}, "sites": [["Ba", "4c", 0, 0.2446, 0.25], ["Cu", "4c", 0, 0.5342, 0.25], ["Sc", "4a", 0, 0, 0], ["Se", "4c", 0, 0.9292, 0.25], ["S", "8f", 0, 0.3768, 0.5571]], "relaxed_in": "r²SCAN", "before_relaxation": {"source": "a calculated one from the Open Quantum Materials Database", "space_group": "Cmcm", "cell": {"a": 3.963, "b": 13.722, "c": 10.077}, "sites": [["Ba", "4c", 0, 0.2444, 0.25], ["Cu", "4c", 0, 0.5354, 0.25], ["Sc", "4a", 0, 0, 0], ["Se", "4c", 0, 0.9291, 0.25], ["S", "8f", 0, 0.3764, 0.5553]]}}, "notes_on_the_results": {"notes": ["Through its 2 Se and 6 S, Ba shares faces with 2 Ba, edges with 4 Ba, 3 Cu and 6 Sc, and corners with 4 Cu and 4 Sc. Through its 2 Se and 2 S, Cu shares edges with 3 Ba and 4 Sc, and corners with 4 Ba and 2 Cu (Cu–Se–Cu 108°). Through its 2 Se and 4 S, Sc shares edges with 6 Ba, 4 Cu and 2 Sc, and corners with 4 Ba and 2 Sc (Sc–Se–Sc 138°).", "The formation energy is relative to bcc Ba, fcc Cu, hcp Sc (ferromagnetic in r²SCAN, unlike the real metal; the moments lower that metal by about 40 meV per Sc atom), trigonal Se and orthorhombic S₈.", "No moments survive from a start with parallel spins.", "The band gap is indirect, from Γ to the zone-boundary point k = (0, 1, 0). The least direct gap lies at the zone-boundary point k = (0, 1, 0). Here k is in the reciprocal axes of the conventional cell."]}, "run_times": {"relaxation_and_ground_state": ["The learned potential PET-MAD, first guess at the structure, which DFT may not use (12 atoms): 12 s on 4 vCPUs (AMD EPYC).", "r²SCAN single point, 3 runs (12 atoms): from 18 s (48 k-points, spin-polarised) to 32 s (192 k-points) on 4 vCPUs (AMD EPYC), summing to 73 s.", "r²SCAN relaxation (12 atoms, 80 k-points, 5 steps): 12 s on 16 vCPUs (AMD EPYC).", "r²SCAN single point with band energies (12 atoms, 96 k-points, bands at 99 k-points): 14 s on 16 vCPUs (AMD EPYC).", "r²SCAN single point with band energies (12 atoms, 96 k-points, bands at 8 k-points): 25 s on 4 vCPUs (AMD EPYC).", "Together these used 14 vCPU-minutes."]}}